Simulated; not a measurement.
{"material": "amorphous Hf₀.₆Be₀.₄O₁.₆ on 4H-SiC", "family": "amorphous insulators on GaN and silicon carbide", "design": {"channel": "4H-SiC", "host": "Hf", "guest": "Be", "share": 0.4, "nitrogen": 0}, "what": "one cell of amorphous Hf₀.₆Be₀.₄O₁.₆", "formula": "Be17Hf26O69", "method": "Quenched from the melt with the learned potential PET-MAD, which also gave the vibrations, and relaxed with its cell in r²SCAN (our DFT code). The gap with vibrations is from one snapshot, so its difference from the gap at rest is noisy. A gap is at Γ. It passes over one filled level for every 20 anions, and up to as many empty ones that are spread over fewer than ten atoms. The optical permittivity is from r²SCAN in VASP.", "check_against_measurements": {"summary": "Barriers for holes were compared with 18 photoemission values from three groups, mostly of simple oxides on GaN. A change of insulator within one group's values was 0.63 eV off, against 1.03 eV for predicting no change, but among the metal oxides alone it was hardly better than predicting no change. Barriers for electrons failed the same check (1.6 eV off, no better than no change), and oxynitrides, the interface's own dipole and the other properties are unchecked.", "properties": {"barrier for holes": {"bar": "missed, with an error in a change of 0.63 eV, where 0.5 was allowed and predicting no change gives 1.03", "least_change_taken_as_resolved": "0.65 eV"}}, "failed": {"barrier for electrons": "an error in a change of 1.63 eV, against a bar of 0.50 and 1.60 for predicting no change"}}, "known_limit": "Against 12 measured cases on GaN and SiC, ten of this method's conduction edges were within about 0.8 eV, as often high as low. MgO's was about 3 eV too low, and that of an oxide of Al and Ti 1.5 eV too high. So a change in the barrier for electrons between insulators was no better than predicting none.", "caveats": ["By our own rule, a cell is partly crystallised if its cations' strongest Bragg peak is over half a perfect crystal's. Glassy ones have 0.15 to 0.4 of it, and some lie between.", "The hybrid's gaps of these glasses can miss those of real films by about 2 eV either way. Silica's is 9.9 eV against a measured 8.9 (Afanas'ev and Stesmans, 2000), and MgO's barriers on GaN are 2.3 eV for holes and 0.1 for electrons, against a measured 1.2 and 2.8 (Supardan and colleagues, 2019)."], "quench_ps": 14.1, "partly_crystallised": false, "density_g_cm3": 7.466, "optical_permittivity_zz": 3.818, "gap_ev": {"r2scan": 4.567, "hse06": 5.673, "dielectric_dependent_pbe0": 6.55, "dielectric_dependent_pbe0_with_vibrations": 6.162}, "cations": {"Be": {"anions_around": 3.647, "median_bond_angstrom": 1.616}, "Hf": {"anions_around": 6.423, "median_bond_angstrom": 2.097}}, "largest_force_left_ev_angstrom": 0.057, "structure_from_learned_potential": {"lattice_angstrom": [[11.003, 0.0, 0.0], [0.0, 11.003, 0.0], [0.0, 0.0, 11.003]], "sites_fractional": [["Hf", 0.5166, 0.2463, 0.9254], ["Be", 0.923, 0.4607, 0.2168], ["O", 0.7947, 0.0027, 0.5706], ["Hf", 0.9579, 0.2709, 0.562], ["O", 0.7141, 0.9119, 0.9762], ["O", 0.0723, 0.7094, 0.2308], ["Hf", 0.6299, 0.0834, 0.6099], ["Hf", 0.4238, 0.6112, 0.5177], ["Hf", 0.5803, 0.8863, 0.3062], ["O", 0.623, 0.7217, 0.2385], ["Hf", 0.2575, 0.3872, 0.9311], ["O", 0.2901, 0.6463, 0.676], ["O", 0.2101, 0.048, 0.7378], ["O", 0.9533, 0.0259, 0.3043], ["O", 0.2102, 0.9501, 0.2257], ["O", 0.1503, 0.0223, 0.9857], ["O", 0.6289, 0.4561, 0.1932], ["O", 0.0599, 0.0941, 0.5362], ["O", 0.469, 0.547, 0.3458], ["Hf", 0.4775, 0.1931, 0.3113], ["O", 0.4858, 0.2861, 0.1112], ["O", 0.4443, 0.4181, 0.8823], ["O", 0.3298, 0.2258, 0.8697], ["Hf", 0.0613, 0.0231, 0.1425], ["O", 0.685, 0.4096, 0.4417], ["Hf", 0.1661, 0.3282, 0.2933], ["O", 0.0913, 0.834, 0.427], ["O", 0.4826, 0.8321, 0.0701], ["O", 0.9485, 0.0282, 0.8074], ["Hf", 0.386, 0.3308, 0.6931], ["O", 0.9395, 0.1603, 0.9975], ["Hf", 0.1415, 0.7457, 0.5921], ["Hf", 0.6631, 0.5636, 0.34], ["Be", 0.9766, 0.5422, 0.6258], ["O", 0.882, 0.44, 0.6084], ["Hf", 0.9561, 0.6886, 0.363], ["Hf", 0.235, 0.7787, 0.3054], ["Hf", 0.7105, 0.3076, 0.1157], ["O", 0.5009, 0.0373, 0.9349], ["Be", 0.4845, 0.9721, 0.0661], ["Be", 0.4427, 0.9725, 0.8168], ["Hf", 0.8378, 0.8933, 0.7295], ["O", 0.6732, 0.5282, 0.7404], ["O", 0.5803, 0.1983, 0.4728], ["O", 0.6604, 0.2226, 0.2677], ["O", 0.6176, 0.6563, 0.4938], ["Be", 0.3931, 0.7352, 0.7415], ["O", 0.4748, 0.7623, 0.6226], ["O", 0.689, 0.1631, 0.9784], ["Hf", 0.0421, 0.7048, 0.8853], ["Be", 0.2079, 0.5555, 0.7566], ["O", 0.4721, 0.0333, 0.1997], ["O", 0.4807, 0.5955, 0.062], ["O", 0.6997, 0.7918, 0.6989], ["Be", 0.8567, 0.9301, 0.2557], ["Be", 0.5795, 0.7111, 0.0973], ["O", 0.7669, 0.2371, 0.6716], ["Be", 0.4461, 0.9005, 0.5781], ["Hf", 0.1383, 0.5859, 0.109], ["O", 0.6584, 0.383, 0.9543], ["Be", 0.2264, 0.9169, 0.7892], ["O", 0.845, 0.8288, 0.3662], ["O", 0.8469, 0.5585, 0.2906], ["O", 0.0634, 0.5959, 0.7298], ["O", 0.4567, 0.6673, 0.8464], ["O", 0.2314, 0.416, 0.7463], ["O", 0.2615, 0.6633, 0.447], ["O", 0.3518, 0.8633, 0.8345], ["Hf", 0.5897, 0.5494, 0.8966], ["O", 0.6808, 0.677, 0.9957], ["Hf", 0.2395, 0.0681, 0.5508], ["Be", 0.0003, 0.269, 0.0695], ["O", 0.5643, 0.9427, 0.4804], ["O", 0.4737, 0.4575, 0.5979], ["O", 0.1348, 0.8176, 0.7649], ["O", 0.02, 0.615, 0.513], ["O", 0.0882, 0.2076, 0.1857], ["Hf", 0.8385, 0.1678, 0.8369], ["O", 0.9889, 0.2457, 0.7501], ["Be", 0.7089, 0.2611, 0.4007], ["Be", 0.7806, 0.9431, 0.0907], ["O", 0.9948, 0.579, 0.0063], ["Be", 0.6173, 0.7389, 0.6094], ["O", 0.7184, 0.9652, 0.2157], ["Be", 0.7566, 0.7803, 0.9457], ["O", 0.708, 0.0385, 0.7852], ["O", 0.3208, 0.2211, 0.5782], ["O", 0.1051, 0.3032, 0.967], ["O", 0.5508, 0.2501, 0.7357], ["Hf", 0.3514, 0.7276, 0.9892], ["O", 0.9139, 0.9114, 0.1182], ["O", 0.1656, 0.7631, 0.0104], ["Hf", 0.4364, 0.4651, 0.1858], ["O", 0.8387, 0.2261, 0.4431], ["O", 0.8776, 0.7755, 0.8718], ["O", 0.3358, 0.0888, 0.3796], ["O", 0.2616, 0.4323, 0.1163], ["Hf", 0.1054, 0.1391, 0.8614], ["O", 0.0957, 0.3243, 0.4532], ["O", 0.2933, 0.8941, 0.562], ["Be", 0.3425, 0.9873, 0.2776], ["O", 0.9624, 0.8344, 0.6105], ["O", 0.4796, 0.0009, 0.6842], ["Be", 0.6518, 0.0245, 0.9198], ["O", 0.8855, 0.354, 0.134], ["O", 0.3992, 0.8548, 0.3214], ["O", 0.2994, 0.6644, 0.1737], ["Hf", 0.9448, 0.9654, 0.4732], ["O", 0.3552, 0.3304, 0.3103], ["O", 0.063, 0.4699, 0.2418], ["Hf", 0.6912, 0.3977, 0.6242], ["O", 0.2292, 0.5741, 0.9163]]}, "structure_after_r2scan": {"lattice_angstrom": [[10.782, 0.35, 0.188], [0.35, 11.102, -0.131], [0.188, -0.131, 10.976]], "sites_fractional": [["Hf", 0.5037, 0.2324, 0.9353], ["Be", 0.9308, 0.4689, 0.2346], ["O", 0.78, 0.0138, 0.5735], ["Hf", 0.9577, 0.2788, 0.5579], ["O", 0.7118, 0.9034, 0.9599], ["O", 0.0748, 0.7086, 0.2487], ["Hf", 0.6047, 0.0768, 0.6081], ["Hf", 0.4288, 0.6047, 0.5268], ["Hf", 0.5907, 0.8803, 0.3072], ["O", 0.628, 0.7122, 0.2386], ["Hf", 0.2442, 0.3866, 0.9279], ["O", 0.289, 0.6477, 0.6798], ["O", 0.1969, 0.0509, 0.7396], ["O", 0.9551, 0.0247, 0.2868], ["O", 0.2238, 0.9444, 0.2139], ["O", 0.137, 0.0108, 0.9597], ["O", 0.635, 0.4498, 0.1807], ["O", 0.0649, 0.1053, 0.5344], ["O", 0.4751, 0.5436, 0.3505], ["Hf", 0.4856, 0.1906, 0.3011], ["O", 0.493, 0.2841, 0.117], ["O", 0.4462, 0.4083, 0.8867], ["O", 0.3243, 0.2245, 0.8772], ["Hf", 0.0729, 0.011, 0.1356], ["O", 0.7076, 0.3919, 0.4224], ["Hf", 0.1726, 0.3134, 0.2838], ["O", 0.094, 0.8497, 0.4237], ["O", 0.4841, 0.8226, 0.0713], ["O", 0.9247, 0.0528, 0.8152], ["Hf", 0.3995, 0.3252, 0.6947], ["O", 0.8938, 0.2076, 0.9966], ["Hf", 0.1451, 0.7732, 0.5973], ["Hf", 0.6711, 0.5495, 0.3289], ["Be", 0.9876, 0.5582, 0.6301], ["O", 0.8945, 0.4625, 0.5947], ["Hf", 0.9524, 0.7121, 0.3818], ["Hf", 0.2426, 0.7795, 0.3108], ["Hf", 0.7306, 0.2913, 0.1049], ["O", 0.49, 0.027, 0.9385], ["Be", 0.488, 0.9606, 0.0664], ["Be", 0.4287, 0.964, 0.8243], ["Hf", 0.8333, 0.9056, 0.7322], ["O", 0.6626, 0.5708, 0.7334], ["O", 0.5843, 0.1866, 0.4598], ["O", 0.677, 0.2129, 0.2579], ["O", 0.6378, 0.6174, 0.5076], ["Be", 0.3891, 0.7308, 0.7487], ["O", 0.4831, 0.7481, 0.6313], ["O", 0.6743, 0.1459, 0.9816], ["Hf", 0.043, 0.705, 0.8958], ["Be", 0.2081, 0.5571, 0.7562], ["O", 0.4767, 0.0277, 0.1981], ["O", 0.4884, 0.5898, 0.0607], ["O", 0.7106, 0.7986, 0.6823], ["Be", 0.8575, 0.9339, 0.2413], ["Be", 0.5834, 0.7033, 0.0961], ["O", 0.7546, 0.2834, 0.6639], ["Be", 0.4516, 0.8853, 0.5851], ["Hf", 0.1366, 0.586, 0.1197], ["O", 0.6822, 0.3613, 0.9285], ["Be", 0.1994, 0.9306, 0.833], ["O", 0.8342, 0.8533, 0.3662], ["O", 0.8579, 0.5745, 0.309], ["O", 0.0619, 0.5917, 0.7444], ["O", 0.4526, 0.6561, 0.8488], ["O", 0.2378, 0.4172, 0.7428], ["O", 0.2711, 0.6719, 0.4527], ["O", 0.3406, 0.8593, 0.8481], ["Hf", 0.5923, 0.5355, 0.8997], ["O", 0.684, 0.6674, 0.9868], ["Hf", 0.246, 0.068, 0.555], ["Be", 0.99, 0.2802, 0.0723], ["O", 0.5561, 0.9351, 0.483], ["O", 0.489, 0.4468, 0.6002], ["O", 0.1245, 0.8256, 0.779], ["O", 0.0263, 0.6427, 0.5286], ["O", 0.0924, 0.1964, 0.1696], ["Hf", 0.7971, 0.1994, 0.827], ["O", 0.9753, 0.2566, 0.7401], ["Be", 0.7187, 0.2421, 0.3965], ["Be", 0.7834, 0.9357, 0.072], ["O", 0.9889, 0.5918, 0.0253], ["Be", 0.6333, 0.6981, 0.6458], ["O", 0.7163, 0.9569, 0.1986], ["Be", 0.7512, 0.7683, 0.9281], ["O", 0.6952, 0.0474, 0.7793], ["O", 0.343, 0.2056, 0.5875], ["O", 0.0905, 0.307, 0.9637], ["O", 0.5439, 0.2182, 0.7479], ["Hf", 0.3504, 0.7247, 0.9953], ["O", 0.9211, 0.9113, 0.0999], ["O", 0.1629, 0.7657, 0.0276], ["Hf", 0.4351, 0.4683, 0.1882], ["O", 0.8521, 0.1918, 0.4468], ["O", 0.8765, 0.7692, 0.8565], ["O", 0.3263, 0.0978, 0.3706], ["O", 0.2655, 0.4246, 0.1105], ["Hf", 0.077, 0.1479, 0.8522], ["O", 0.0978, 0.3214, 0.4451], ["O", 0.2952, 0.891, 0.5604], ["Be", 0.3478, 0.9874, 0.2759], ["O", 0.9704, 0.8733, 0.6063], ["O", 0.4668, 0.9855, 0.6911], ["Be", 0.6444, 0.0199, 0.9137], ["O", 0.8884, 0.3646, 0.1584], ["O", 0.4063, 0.855, 0.3207], ["O", 0.3056, 0.6485, 0.1822], ["Hf", 0.9334, 0.001, 0.4661], ["O", 0.3583, 0.3342, 0.3115], ["O", 0.0732, 0.4651, 0.2468], ["Hf", 0.7051, 0.4443, 0.6004], ["O", 0.2246, 0.5762, 0.9205]]}, "run_times": ["r²SCAN and HSE06 on the channel's crystal in our DFT code (8 atoms): 8 s on 16 vCPUs (Intel Xeon).", "melt, quench and vibrations of the glass with PET-MAD, 6 runs (112 atoms): 1,056 to 1,323 s each on 4 vCPUs (Intel Xeon).", "r²SCAN relaxation of the glass in our DFT code, 6 runs (112 atoms): 329 to 565 s each on 16 vCPUs (Intel Xeon).", "levels of the glass in our DFT code, once with HSE06 and twice with dielectric-dependent PBE0, 6 runs (112 atoms): 555 to 1,049 s each on 16 vCPUs (Intel Xeon).", "melt and quench of the insulator on the channel with PET-MAD, 10 runs (284 atoms): 1,128 to 2,516 s each on 16 vCPUs (AMD EPYC).", "r²SCAN relaxation of the stack in our DFT code, 10 runs (380 atoms): 295 to 687 s each on 16 vCPUs (Intel Xeon)."]}